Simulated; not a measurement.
{"step": "cyclo[C(CH2CH3)(SiH3)CHCHCHCH]* → (EtCp)* + SiH3*", "abbreviations": {"EtCp": "ethylcyclopentadienyl, C7H9"}, "face": "NiSi(010)", "about": "Part of a network of reactions for the thermal atomic layer deposition of NiSi on itself. The slab was cut from the crystal at rev-vdW-DF2's lattice (a = 5.156, b = 3.364, c = 5.600 Å), and is 6.7 Å thick, with its lowest 40% of atoms held and Ni and Si outermost. In rev-vdW-DF2 its surface energy is 16% above that of the lowest face that was tried, (111), at chemical potentials midway between those of the film's equilibria with its two neighbouring solids. In rev-vdW-DF2's tests of this slab with Cl, CO and an adatom, a finer k-mesh than the energies' moved an energy of adsorption by up to 0.01 eV (0.9%), a wider cell (where the site was the same) by 0.05 eV (3.9%), and more held layers by 0.03 eV (2.3%), where the percentages are of those energies' mean size. Large adsorbates in the wide cell also shift the top atoms sideways, by up to 0.5 Å, which those tests don't cover. ", "method": "Plane-wave PAW DFT in our DFT code. rev-vdW-DF2 made the structures and vibrations, from starts that learned potentials proposed, and r²SCAN+rVV10, optB88-vdW and RPBE are single points on those structures. optB88-vdW is close kin to rev-vdW-DF2, so their agreement shows little, and RPBE has no dispersion, so it binds large fragments too weakly. A star marks what is adsorbed. Each fragment is alone in its cell on a clean face, where a film that grows is crowded and rough. Energies are electronic, with no zero-point energy unless they say so. The slab is Ni40Si40, with its lowest 32 atoms held, in a cell of 1.16 nm² by 25 Å, with a dipole correction. Its k-mesh is 2×2 shifted for structures and 3×3 shifted for energies, which are extrapolated from a Gaussian smearing of 0.2 eV. Each energy had a search for lower electronic states. rev-vdW-DF2's also tested for a magnet, and the other methods have spin only where it found one. Wavenumbers are with the slab held still, so by the reduced mass the stretch of a bond to one of its atoms is too low, by up to about half where that atom is much the lighter. Reactants and products are each at their lowest found, and apart, from runs that aren't among those timed here. For a metal complex that any cycle doses, a whole silane, H2, O2, O3 and N2O, that is only among the forms in which it lands from the gas. Free molecules and solids were relaxed in rev-vdW-DF2 too, in cells and meshes of their own, and each method has one cutoff for them and the slab. Atoms count as bonded within 1.22 times the sum of their covalent radii plus 0.1 Å, and hollows of different stacking aren't told apart.", "search": "The learned potential PET-MAD began 18 scans and 40 guesses with the bonds half made, and refined the lowest, which it also tried at 24 other places. Another learned potential climbed from 32 copies of the lowest tops. DFT tried 4 of the lowest paths, and a lower one may exist. Moves between sites and conformers are taken to be faster than the step. One calculator jumped between all these structures, which is the likely cause of any warning on its trajectory's energy.", "known_errors": ["Against 15 barriers of small molecules on Ru, Rh, Ir and NiAl, derived from measurements (three are those of functionals that match molecular beams, one of them RPBE), the mean absolute error was 0.41 eV (46% of the mean size) in rev-vdW-DF2, 0.50 (55%) in r²SCAN+rVV10, 0.35 (39%) in optB88-vdW and 0.16 (18%) in RPBE. On average rev-vdW-DF2 put the 7 from the gas 0.56 eV (77%) too low, the 5 splittings on the surface 0.29 eV (31%) too low and the 3 recombinations 0.28 eV (22%) too high. In rev-vdW-DF2, 29 differences between them of over 0.2 eV (0.87 on average) were 58% off, and 86% had the right sign. So rev-vdW-DF2 missed our pass mark (0.2 eV and 25%, with differences under 50% off and 85% right in sign). RPBE met it. Trends between faces are barely tested. No measured case had a halogen, a precursor or a large ligand, or was on Mo or a silicide.", "A random 162 steps were searched again on PET-MAD alone, about three times as hard and from another seed. In rev-vdW-DF2 its top was over 0.1 eV lower (about 14% of a typical barrier) in 24, and that much higher in 11. Only 10 of the lower ones were converged saddles that lead to the products, and those were at most 0.5 eV lower.", "As a test of the program alone, VASP made r²SCAN+rVV10 single points on the same structures for 1099 steps of smaller fragments without spin. Its barriers differed from our DFT code's by a mean 0.004 eV (0.6% of their mean size), and by at most 0.03."], "outcome": "The top is a saddle that was converged on DFT's forces, with a negative curvature along its mode. DFT relaxations from its two sides gave the structures before and after it. Those could stop at 0.05 eV/Å, so either may be a shelf and no true minimum.", "top_above_the_reactants_eV": {"rev-vdW-DF2": 1.33, "r²SCAN+rVV10": 1.44, "optB88-vdW": 1.31, "RPBE": 1.16, "range": "0.28 eV, 21% of their mean size (0.13 eV without RPBE)"}, "top_above_the_free_molecule_eV": {"rev-vdW-DF2": -1.39, "r²SCAN+rVV10": -1.78, "optB88-vdW": -1.2, "RPBE": 0.24, "range": "2.02 eV, 175% of their mean size (0.58 eV without RPBE)", "signs": "differ, but only by RPBE's"}, "reaction_energy_eV": {"rev-vdW-DF2": -0.2, "r²SCAN+rVV10": -0.23, "optB88-vdW": -0.27, "RPBE": -0.32, "range": "0.12 eV, 47% of their mean size (0.07 eV without RPBE)", "signs": "agree"}, "rates": {"about": "By transition-state theory, at kT/h over the highest in free energy of the top and the two sides, with no tunnelling, diffusion or count of equivalent paths. Where two fragments meet, a constant is per site, and is to be multiplied by both coverages. The adsorbate's atoms vibrate harmonically on a rigid slab, with imaginary modes and those under 50 cm⁻¹ raised to that, which understates the entropy of what is loosely bound.", "°C": [200, 300, 400], "forward": {"rev-vdW-DF2_zero_point_change_to_the_top_eV": -0.07, "rev-vdW-DF2_prefactor_over_the_top_at_300_°C_per_s": "3.2e+13", "log10_rate_constant_per_s": {"rev-vdW-DF2": [0.0, 2.4, 4.1], "r²SCAN+rVV10": [-1.2, 1.4, 3.3], "optB88-vdW": [0.3, 2.6, 4.3], "RPBE": [1.8, 3.9, 5.4], "range": [3.0, 2.5, 2.1], "range_without_RPBE": [1.5, 1.2, 1.0]}}, "backward": {"rev-vdW-DF2_zero_point_change_to_the_top_eV": -0.05, "rev-vdW-DF2_prefactor_over_the_top_at_300_°C_per_s": "7.8e+12", "log10_rate_constant_per_s": {"rev-vdW-DF2": [-3.0, -0.2, 1.8], "r²SCAN+rVV10": [-4.5, -1.5, 0.7], "optB88-vdW": [-3.4, -0.5, 1.5], "RPBE": [-2.4, 0.3, 2.2], "range": [2.1, 1.8, 1.5], "range_without_RPBE": [1.5, 1.3, 1.1]}}, "from_the_gas": {"about": "Of an ideal gas that is trapped at every collision, and then either leaves or takes this step, on 15 sites a nm².", "collisions_per_site_and_s_at_10_Pa": [7200.0, 6600.0, 6100.0], "log10_chance_per_collision": {"rev-vdW-DF2": [0.0, 0.0, 0.0], "r²SCAN+rVV10": [0.0, 0.0, 0.0], "optB88-vdW": [0.0, 0.0, 0.0], "RPBE": [-8.9, -8.5, -8.2], "range": [8.9, 8.5, 8.2], "range_without_RPBE": [0.0, 0.0, 0.0]}}}, "in_rev-vdW-DF2": {"apart": {"cyclo[C(CH2CH3)(SiH3)CHCHCHCH]*": "Si to 2 Ni; H to 1 Ni (×2); C to 1 Si (×2); C to 1 Ni (×2)", "(EtCp)*": "C to 1 Si (×3); C to 1 Ni (×2)", "SiH3*": "Si to 1 Ni and 1 Si; H to 1 Ni"}, "along_the_path": {"before": {"eV_against_the_top_on_the_structures_mesh": -1.13, "parting_C8–Si9_Å": 1.93, "bonded": "Si to 2 Ni and 1 Si; H to 1 Ni (×2); C to 1 Si (×2)"}, "top": {"eV_against_the_top_on_the_structures_mesh": 0.0, "parting_C8–Si9_Å": 2.65, "bonded": "Si to 2 Ni and 1 Si; H to 1 Ni (×2); C to 1 Ni; C to 1 Si (×2)"}, "after": {"eV_against_the_top_on_the_structures_mesh": -0.47, "parting_C8–Si9_Å": 3.65, "bonded": "Si to 2 Ni and 2 Si; H to 1 Ni (×2); C to 1 Ni; C to 1 Si (×2)"}}, "at_the_top": {"bonds_to_the_slab_Å": {"Si9–Ni(s)": [2.2, 2.37], "Si9–Si(s)": [2.71], "H11–Ni(s)": [1.66], "H12–Ni(s)": [1.65], "C15–Ni(s)": [2.22], "C17–Si(s)": [1.94], "C19–Si(s)": [1.96]}, "own_bonds_Å": {"C1–C5": 1.54, "C5–C8": 1.51, "Si9–H10": 1.49, "Si9–H11": 1.68, "Si9–H12": 1.62, "C8–C13": 1.4, "C13–C15": 1.43, "C15–C17": 1.53, "C8–C19": 1.51, "C17–C19": 1.56}, "bader_charge_e": -1.16, "bader_charges_e": {"C1": 0.03, "C5": 0.07, "C8": -0.13, "Si9": 1.75, "C13": -0.03, "C15": -0.14, "C17": -0.6, "C19": -0.58}, "work_function_eV": {"clean": 5.01, "with_it": 4.11}, "d_band_centre_of_the_bonded_atoms_when_clean_eV": -1.77, "largest_move_of_a_slab_atom_Å": 0.26, "wavenumbers_cm-1": "267i 59 102 111 143 168 186 200 227 257 315 353 372 424 455 490 534 586 589 613 643 684 771 783 844 874 888 932 971 998 1009 1016 1033 1054 1084 1114 1171 1205 1217 1234 1267 1295 1313 1355 1424 1425 1435 1443 1453 1491 2149 2848 2924 2940 2943 2965 3009 3014 3032 3060", "structure_Å": "C1 0.00 0.00 4.95; H2 -0.96 0.05 4.42; H3 0.12 -1.02 5.34; H4 -0.05 0.69 5.81; C5 1.17 0.38 4.03; H6 1.05 1.42 3.71; H7 2.11 0.33 4.60; C8 1.25 -0.55 2.84; Si9 3.26 0.79 1.73; H10 3.86 1.14 3.05; H11 1.92 1.79 1.62; H12 3.81 -0.70 1.42; C13 1.84 -1.81 2.86; H14 2.70 -2.07 3.48; C15 1.18 -2.76 2.01; H16 1.20 -3.79 2.36; C17 -0.17 -2.12 1.68; H18 -0.88 -2.37 2.50; C19 0.15 -0.60 1.80; H20 -0.73 0.02 2.03; Si(s) 4.52 2.54 0.09; Ni(s) 2.28 1.76 0.01; Ni(s) 3.07 -0.75 -0.06; Ni(s) 2.29 -3.29 0.16; Si(s) -1.13 -2.45 0.04; Si(s) 0.79 0.00 0.04"}}, "doubts": ["Some of these results are doubtful; see the notes after them."], "notes_on_the_results": {"doubts": ["SiH3* has a pose 0.10 eV lower in rev-vdW-DF2 that counts as broken, though its Si–H distance is only 2.08 Å, so its energy depends on where a bond is taken to end."]}, "run_times": ["a search for a fragment's poses with the learned potential PET-MAD (100 atoms): 1,529 s on 16 vCPUs (Intel Xeon).", "a search for a step's saddles with the learned potential PET-MAD (100 atoms): 1,425 s on 16 vCPUs (AMD EPYC).", "rev-vdW-DF2 search for a saddle and its ends in our DFT code, with the learned potential PET-MAD choosing the steps, 2 runs (100 atoms): 1,349 to 1,660 s each on 16 vCPUs (Intel Xeon).", "rev-vdW-DF2 relaxation of a slab in our DFT code (80 atoms): 40 s on 16 vCPUs (Intel Xeon).", "rev-vdW-DF2 single point on a slab in our DFT code, with a search for lower electronic states, 3 runs (80 to 100 atoms): 38 to 545 s each on 16 vCPUs (AMD EPYC, Intel Xeon).", "r²SCAN+rVV10 single point on a slab in our DFT code, with a search for lower electronic states, 2 runs (80 to 100 atoms): 477 to 941 s each on 16 vCPUs (Intel Xeon).", "optB88-vdW single point on a slab in our DFT code, with a search for lower electronic states, 2 runs (80 to 100 atoms): 35 to 64 s each on 16 vCPUs (AMD EPYC).", "RPBE single point on a slab in our DFT code, with a search for lower electronic states, 2 runs (80 to 100 atoms): 28 to 84 s each on 16 vCPUs (AMD EPYC, Intel Xeon).", "searches for saddles and their ends with a learned potential, and not DFT (100 atoms): 30 s on one shared H100.", "rev-vdW-DF2 force constants of an adsorbate by finite differences in our DFT code, 4 runs (100 atoms): 502 to 1,822 s each on 16 vCPUs (AMD EPYC, Intel Xeon)."]}